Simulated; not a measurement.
{"formula": "NaAlSe2", "space_group": "I4/mcm", "property": "effective masses", "method": {"name": "r²SCAN without spin–orbit coupling or phonons, as the bare bands' conductivity masses, averaged over each edge's carriers at 300 K", "program": "The DFT code and BoltzTraP2 26.3.1", "known_error": "In our tests against HSE06 with spin–orbit coupling, r²SCAN's mean masses were 8% off for the electrons of 12 semiconductors and 13% off for the holes of nine, which were mostly too light."}, "notes": ["A carrier's mass is the harmonic mean over directions.", "The distance to the next band is the least at one k-point, among the states within 0.1 eV of the edge.", "Coordinates of k are in the reciprocal axes of the conventional cell.", "The remaining notes are on the crystal's structure and ground state.", "A real form can lie above another if it is made at high pressure or temperature. DFT can also misrank two forms, as r²SCAN puts rutile above anatase, and hcp Co above bcc.", "The gap in r²SCAN is typically 20 to 30% too narrow, by our tests."], "caution": "The crystal's structure or ground state is in some doubt; see the notes after the results.", "structure": {"cell": {"a": 7.64, "c": 6.339}, "sites": [["Na", "4a", 0, 0, 0.25], ["Al", "4b", 0, 0.5, 0.25], ["Se", "8h", 0.1681, 0.6681, 0]], "relaxed_in": "r²SCAN", "starting_structure": "a calculated one from the Materials Project"}, "values": {"electron_mass_mₑ": 0.22, "electron_masses_by_direction_mₑ": {"in the ab plane": 0.23, "along c": 0.21}, "electron_density_of_states_mass_mₑ": 0.22, "effective_density_of_conduction_states_at_300_K_per_cm3": 2.6e+18, "conduction_bottom_at": "Γ", "distance_to_the_next_conduction_band_eV": 1.33, "hole_mass_mₑ": 0.89, "hole_masses_by_direction_mₑ": {"in the ab plane": 0.69, "along c": 2.2}, "hole_density_of_states_mass_mₑ": 1.2, "effective_density_of_valence_states_at_300_K_per_cm3": 3.1e+19, "valence_top_at": "zone-boundary point k = (1, 0, 0)", "distance_to_the_next_valence_band_eV": 0.55}, "ground_state": {"method": "r²SCAN", "program": "dft", "energy_above_hull_meV_per_atom": 24, "magnetic_order": "none"}, "notes_on_the_results": {"notes": ["The remaining notes are on the crystal's structure and ground state.", "The crystal lies 24 meV per atom above another structure of this formula, one from our own calculations in space group I-42d."]}, "run_times": {"this_property": ["r²SCAN single point with band energies, 3 runs (8 atoms, 45 k-points): from 5 s (bands at 1 k-point) to 10 s (bands at 46 k-points) on 4 vCPUs (AMD EPYC), summing to 24 s.", "r²SCAN single point with band energies, 4 runs (8 atoms, 45 k-points): from 8 s to 11 s (both of those: bands at 320 k-points) on 16 vCPUs (AMD EPYC), summing to 38 s.", "BoltzTraP2, band interpolation and Boltzmann transport (8 atoms, 3 bands, 478 irreducible k-points): 22 s on 4 vCPUs (AMD EPYC).", "Together these used 13 vCPU-minutes."]}}